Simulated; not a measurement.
{"material": "amorphous Al₀.₆Y₀.₄O₁.₅ on Si", "family": "amorphous insulators on silicon, germanium and other cubic channels", "design": {"channel": "Si", "host": "Al", "guest": "Y", "share": 0.4, "nitrogen": 0}, "what": "band alignment of amorphous Al₀.₆Y₀.₄O₁.₅ and Si(001), as the mean of 10 stacks", "method": "A stack is periodic, with two abrupt interfaces on Si(001), and has no native oxide, interlayer, hydrogen or fixed charge. The insulator has just enough extra anions to take the electrons of the faces' cut bonds. The insulator was melted and quenched between the faces by the learned potential PET-MAD, with every mass set to 25 u, under restraints that keep the channel whole, its back bonds free of anions, the anions apart and the film unpolarised. Then r²SCAN relaxed it for up to about eight steps at one k-point, with the channel's inner planes held, and lined up the two sides by the potentials at their atoms. The insulator's edges are medians over 6 cells of the glass alone, which PET-MAD quenched and r²SCAN relaxed. They are from PBE0 with 1/ε∞ of exact exchange, in one snapshot of PET-MAD's zero-point and 300 K vibrations. The channel's edges are HSE06's at r²SCAN's lattice, with the valence edge raised as spin–orbit coupling raises r²SCAN's. The code is our DFT code, but for the channel's lattice and spin–orbit shift and the glass's ε∞, which are VASP's. The optical permittivity is from r²SCAN in VASP.", "check_against_measurements": {"summary": "This method failed its check, against internal photoemission from one group on 12 channels and photoemission from seven groups on silicon. Between channels, a change in the insulator's conduction edge over the channel's valence edge was 0.68 eV off (root mean square), where 0.5 was allowed and predicting no change gives 0.70. A change of insulator was 0.69 eV off for electrons, against 0.64, and 0.87 for holes, against 0.92. Without silica, both were about twice as far off as predicting no change. Against internal photoemission, the conduction edges of insulators other than silica lay 0.5 eV too low on silicon, on average, and 0.5 eV too high on germanium. Barriers for holes were 0.7 eV too high on average, and Al₂O₃'s and HfO₂'s on silicon 0.9 to 2.3 eV too high. Nine of the alloy channels weren't compared, SiGe among them. The channel's gap, which the barrier for electrons subtracts, is unchecked, as are the density, the permittivity and the bonds.", "properties": {}}, "caveats": ["The potential feels no long-range field, and it sets where the ions near the interface end up, and so the interface's dipole. Melting eight pairs again in r²SCAN moved their mean barriers by up to 0.7 eV, and the standard errors leave that out.", "A stack has a gap if r²SCAN gives it over 0.3 eV at its one k-point. The others are averaged in, and the mean is unsound if they are the majority.", "By our own rule, a cell is partly crystallised if its cations' strongest Bragg peak is over half a perfect crystal's. Glassy ones have 0.15 to 0.4 of it, and some lie between.", "The hybrid's gaps of these glasses can miss those of real films by about 2 eV either way. Silica's is 9.9 eV against a measured 8.9 (Afanas'ev and Stesmans, 2000)."], "why_null": "On silicon, melts by this potential put the conduction edges of Al₂O₃, AlN and ZrO₂ 0.9 to 1.7 eV below those from internal photoemission, so such melts' barriers are left null where the cations are mostly Al or mostly Zr.", "against_photoemission": "This very pair wasn't compared. In the check's Al₂O₃ on Si, the insulator's conduction edge over the channel's valence edge is 1.37 eV below the median of 4 series of measurements (whose values span 0.6 eV), and the barrier for holes is 1.87 eV above the median of 6 series of measurements (whose values span 1.0 eV). This design may miss by another amount.", "percent_of_stacks_with_a_gap": 90.0, "channel_gap_ev": 1.117, "values": {"electron_barrier_ev": null, "hole_barrier_ev": null, "insulator_gap_ev": 6.635, "density_g_cm3": 3.874, "optical_permittivity": 3.138}, "standard_errors_of_sampling": {"electron_barrier_ev": null, "hole_barrier_ev": null, "insulator_gap_ev": 0.062, "density_g_cm3": 0.036, "optical_permittivity": 0.019}, "standard_deviation_between_stacks_ev": 0.322, "with_the_glass_edges_from": {"r2scan": {"electron_barrier_ev": null, "hole_barrier_ev": null}, "hse06": {"electron_barrier_ev": null, "hole_barrier_ev": null}, "dielectric_dependent_pbe0_at_rest": {"electron_barrier_ev": null, "hole_barrier_ev": null}}, "partly_crystallised_but_counted_with_the_rest": {"stacks": "0 of 10", "cells_of_the_glass": "0 of 6"}, "definitions": "The barrier for holes is the channel's valence edge less the insulator's, and that for electrons is the insulator's conduction edge less the channel's. By our own rule, the glass's valence edge passes over one filled level for every 20 anions, which in oxides usually puts it 0.2 to 0.7 eV under the highest, and with nitrogen can put it further. Its conduction edge passes over up to as many empty levels that are spread over fewer than ten atoms.", "run_times": ["r²SCAN and HSE06 on the channel's crystal in our DFT code (8 atoms): 26 s on 16 vCPUs (Intel Xeon).", "melt, quench and vibrations of the glass with PET-MAD, 6 runs (110 atoms): 780 to 2,327 s each on 4 vCPUs (AMD EPYC, Intel Xeon).", "r²SCAN relaxation of the glass in our DFT code, 6 runs (110 atoms): 88 to 298 s each on 16 vCPUs (AMD EPYC, Intel Xeon).", "levels of the glass in our DFT code, once with HSE06 and twice with dielectric-dependent PBE0, 6 runs (110 atoms): 151 to 569 s each on 16 vCPUs (AMD EPYC).", "melt and quench of the insulator on the channel with PET-MAD, 10 runs (229 atoms): 846 to 1,497 s each on 16 vCPUs (AMD EPYC, Intel Xeon).", "r²SCAN relaxation of the stack in our DFT code, 10 runs (229 atoms): 102 to 532 s each on 16 vCPUs (AMD EPYC, Intel Xeon)."]}